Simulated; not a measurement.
{"formula": "Cs3Ba(AsO4)2", "space_group": "C2/m", "property": "relaxed structure and formation energy", "method": {"name": "r²SCAN", "program": "dft", "known_error": "On oxides and halides in our tests, it missed measured formation enthalpies by 0.07 eV per atom and volumes by 1% on average. Its competing phases and elements may have used any of our builds. Put on one zero, their energies agreed within 0.13 meV per atom in nine of ten, but about one magnetic run in fifty ended in another state."}, "notes": ["A learned potential took the relaxation's first steps, and DFT finished it. No distortion of lower symmetry was looked for, except any that an order of spins or orbitals brings, so the crystal may be unstable against one.", "The hull is built from a list of measured and predicted phases of these elements, in the same method. Most of those were relaxed by a learned potential and then loosely by DFT, which in a few left the potential's cell as it was.", "A label such as Cs1 counts that element's sites, in the structure's order.", "The formation energy is relative to bcc Cs, bcc Ba, black As (not its usual form) and O₂ molecules.", "Our list of phases has no other structure of this formula, so none was compared.", "Where the moments lie on non-metals, the gap in r²SCAN can be far narrower than a hybrid functional's.", "r²SCAN can choose the wrong magnetic order, or give one to a crystal that really has none."], "caution": "Some of these results are doubtful; see the notes after them.", "structure": {"cell": {"a": 11.137, "b": 6.405, "c": 8.202, "beta": 98.84}, "sites": [["Cs", "2a", 0, 0, 0], ["Cs", "4i", 0.3226, 0, 0.3038], ["Ba", "2c", 0, 0, 0.5], ["As", "4i", 0.3569, 0, 0.7611], ["O", "4i", 0.2034, 0, 0.7229], ["O", "4i", 0.394, 0, 0.9731], ["O", "8j", 0.0872, 0.2842, 0.319]], "relaxed_in": "r²SCAN", "before_relaxation": {"source": "a calculated one from the Alexandria database", "space_group": "P-3m1", "cell": {"a": 6.51, "c": 8.63}, "sites": [["Cs", "1a", 0, 0, 0], ["Cs", "2d", "1/3", "2/3", 0.2887], ["Ba", "1b", 0, 0, 0.5], ["As", "2d", "1/3", "2/3", 0.7511], ["O", "2d", "1/3", "2/3", 0.9508], ["O", "6i", 0.1884, 0.8116, 0.6862]]}}, "values": {"formation_energy_eV_per_atom": -1.917, "energy_above_hull_meV_per_atom": 61, "cohesive_energy_eV_per_atom": 4.24, "band_gap_eV": 1.44, "gap_is_direct": false, "least_direct_gap_eV": 1.5, "density_g_per_cm3": 4.68, "volume_Å3_per_atom": 20.65, "magnetic_order": "ferromagnetic", "kind_of_order_is_decided_in_this_method": false, "net_moment_μB_per_formula_unit": 1.0, "dimensions_of_bonding": 3, "is_polar": false, "nearest_neighbours_Å": {"As–O": 1.69, "Ba–O": 2.63, "Cs–O": 2.94}, "neighbours": {"Cs1": "10 O (4 at 3.21, 4 at 3.41 and 2 at 3.45 Å)", "Cs2": "9 O at 2.94 to 3.40 Å [1 more O at 3.87 Å]", "Ba": "6 O (4 at 2.63 and 2 at 2.68 Å) [BaO₆ octahedron]", "As": "4 O (3 at 1.69 and 1 at 1.73 Å) [AsO₄ tetrahedron]", "O1": "1 As at 1.69 Å, 1 Ba at 2.68 Å and 3 Cs (2 at 3.22 and 1 at 3.45 Å)", "O2": "1 As at 1.73 Å and 3 Cs (1 at 2.94 and 2 at 3.41 Å)", "O3": "1 As at 1.69 Å, 1 Ba at 2.63 Å and 4 Cs (2 at 3.21, 1 at 3.24 and 1 at 3.40 Å)"}, "shortest_distances_of_other_pairs_Å": {"Cs–As": 3.69, "Cs–Ba": 3.97}, "lowest_mixture_of_other_formulas": [{"formula": "CsBaAsO4", "space_group": "Pnma", "share_of_atoms": 0.5, "formation_energy_eV_per_atom": -2.275, "structure_is_by_analogy": true}, {"formula": "Cs4As2O7", "space_group": "C2", "share_of_atoms": 0.464, "formation_energy_eV_per_atom": -1.807, "structure_is_by_analogy": true}, {"formula": "O2", "space_group": "C2/m", "share_of_atoms": 0.036, "formation_energy_eV_per_atom": -0.028, "structure_is_from": "the Materials Project"}], "energy_above_that_mixture_meV_per_atom": 61}, "notes_on_the_results": {"notes": ["The crystal's relaxation began in space group P-3m1 with 14 atoms in the primitive cell, and didn't keep that symmetry.", "Through its 6 O, Ba shares corners with 6 As. Through its 4 O, As shares corners with 3 Ba. That count leaves out Cs.", "The magnetic order is undecided, since the lowest states are too close to rank with confidence.", "The gap depends on the order: in r²SCAN and on the same k-points, another state, with opposed spins and no net moment, has a gap that is 0.08 eV wider.", "The band gap is indirect, from Γ to the zone-boundary point k = (1, 0, −0.5). Both edges of the gap belong to the minority spin. The least direct gap within one spin lies at the zone-boundary point k = (0.5, 0.5, 0). Here k is in the reciprocal axes of the conventional cell."]}, "run_times": {"relaxation_and_ground_state": ["The learned potential PET-MAD, first guess at the structure, which DFT may not use (14 atoms): 15 s on 4 vCPUs (AMD EPYC).", "r²SCAN single point, 8 runs (14 atoms): from 9 s to 1.9 min (both of those: 100 k-points, spin-polarised, light settings) on 4 vCPUs, summing to 4.3 min.", "r²SCAN single point, 20 runs (spin-polarised): from 5 s (14 atoms, 192 k-points, light settings) to 2.2 min (56 atoms, 48 k-points, light settings) on 16 vCPUs, summing to 8.2 min.", "r²SCAN relaxation, 7 runs (spin-polarised): from 7 s (28 atoms, 18 k-points, 2 steps) to 3.7 min (56 atoms, 36 k-points, 11 steps) on 16 vCPUs, summing to 9.3 min.", "r²SCAN single point, 2 runs (28 atoms, 72 k-points, spin-polarised, light settings): 55 s to 5.7 min each on 16 vCPUs.", "r²SCAN single point with band energies, 2 runs (14 atoms, 144 k-points, spin-polarised): 24 s (bands at 57 k-points) and 38 s (bands at 86 k-points) on 16 vCPUs (Intel Xeon).", "Together these used 7.0 vCPU-hours."]}}